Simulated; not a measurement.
{"formula": "Sr2SiO4", "space_group": "Fddd", "property": "lattice thermal conductivity", "of": {"temperature_K": 300}, "method": {"name": "the phonons' Boltzmann equation with three-phonon, four-phonon and isotope scattering, and wave-like tunnelling between branches, on forces from r²SCAN", "program": "The DFT code, phono3py 4.13 and FourPhonon 1.3, with our own scripts for the force constants", "known_error": "In our test of r²SCAN near 300 K on 44 crystals that are bonded in three dimensions, it lay typically 13% above single crystals' measured values and 50% above polycrystals', and one in ten was off by a factor of 2."}, "notes": ["The crystal is taken as perfectly ordered, and any mixing of its elements on one kind of site, as in a solid solution, would usually lower the conductivity, and greatly if their masses differ widely.", "The conductivity is a mean over directions, for the perfect lattice as it is at 0 K, whether or not that survives to this temperature.", "The force constants were fitted to the forces in 100 randomly displaced supercells, with Born charges found by perturbation theory with r²SCAN.", "The strongest bonds set the cubic forces' share, which says little of a loosely held atom.", "The carriers' medians are weighted by the heat that each mode carries, and that of the free path needn't be the product of the other two. These medians follow whichever modes still carry the heat, so more scattering can raise them.", "Branches are counted from the lowest at each wavevector.", "The phonons' mesh has 420 wavevectors, and a listed mode's share of the heat is that of all its equivalent wavevectors together. The modes nearest Γ also stand for the longer waves that the mesh misses, so their shares, and those of the lowest frequencies, depend on the mesh.", "Tunnelling between branches is in the conductivity, and is left out of the shares of the heat and of the medians.", "Wavevectors q are in the reciprocal axes of the conventional cell.", "The remaining notes are on the crystal's structure and ground state.", "The gap in r²SCAN is typically 20 to 30% too narrow, by our tests."], "caution": "The crystal's structure or ground state is in some doubt; see the notes after the results.", "values": {"conductivity_W_per_m_K": 4.5, "conductivity_by_axis_W_per_m_K": {"a": 4.0, "b": 5.5, "c": 4.1}, "isotopically_pure_conductivity_W_per_m_K": 4.5, "conductivity_in_100_nm_grains_W_per_m_K": 3.4, "conductivity_by_axis_within_one_100_nm_grain_W_per_m_K": {"a": 3.2, "b": 3.7, "c": 3.2}, "frequency_below_which_heat_is_carried_in_100_nm_grains_cm-1": {"50%": 72, "90%": 167}, "percent_of_heat_by_the_lowest_three_branches_in_100_nm_grains": 59, "lattice_thermal_diffusivity_mm2_per_s": 2.2, "isochoric_heat_capacity_MJ_per_m3_K": 2.05, "heat_carriers": {"median_free_path_nm": 21, "median_speed_km_per_s": 2.7, "median_lifetime_ps": 6.8, "percent_of_heat_capacity_that_carries_half_the_heat": 1.4}, "frequency_below_which_heat_is_carried_cm-1": {"50%": 61, "90%": 149}, "percent_of_heat_by_frequency_cm-1": {"0 to 25": 10, "25 to 50": 30, "50 to 75": 23, "75 to 100": 13, "100 to 125": 8, "125 to 150": 6, "150 to 175": 3, "175 to 200": 1, "200 to 225": 1, "over 225": 5}, "percent_of_heat_by_branch": {"1": 23, "2": 27, "3": 19, "4": 6, "5": 4, "6": 3, "7 to 42": 19}, "modes_that_carry_the_most_heat": [{"branch": 3, "at": "q = (0, 1/5, 0)", "equivalent_wavevectors": 2, "frequency_cm-1": 37, "speed_km_per_s": 5.5, "lifetime_ps": 42, "percent_of_heat": 4.2}, {"branch": 2, "at": "q = (0, 1/5, 1/3)", "equivalent_wavevectors": 4, "frequency_cm-1": 38, "speed_km_per_s": 4.5, "lifetime_ps": 27, "percent_of_heat": 4.0}, {"branch": 1, "at": "q = (1/7, 1/5, 1/3)", "equivalent_wavevectors": 8, "frequency_cm-1": 37, "speed_km_per_s": 3.5, "lifetime_ps": 19, "percent_of_heat": 3.0}, {"branch": 2, "at": "q = (1/7, 1/5, 0)", "equivalent_wavevectors": 4, "frequency_cm-1": 33, "speed_km_per_s": 3.6, "lifetime_ps": 30, "percent_of_heat": 2.4}, {"branch": 1, "at": "q = (0, 1/5, 0)", "equivalent_wavevectors": 2, "frequency_cm-1": 13, "speed_km_per_s": 2.1, "lifetime_ps": 170, "percent_of_heat": 2.3}, {"branch": 1, "at": "q = (1/7, 1/5, 0)", "equivalent_wavevectors": 4, "frequency_cm-1": 24, "speed_km_per_s": 2.7, "lifetime_ps": 45, "percent_of_heat": 2.2}, {"branch": 3, "at": "q = (0, 0, 1/3)", "equivalent_wavevectors": 2, "frequency_cm-1": 61, "speed_km_per_s": 6.9, "lifetime_ps": 9.4, "percent_of_heat": 2.1}, {"branch": 3, "at": "q = (1/7, 1/5, 1/3)", "equivalent_wavevectors": 8, "frequency_cm-1": 70, "speed_km_per_s": 4.9, "lifetime_ps": 6.9, "percent_of_heat": 2.1}], "heat_capacity_weighted_anharmonic_linewidth_percent_of_frequency": 2.4, "cubic_forces_at_classical_thermal_displacements_percent_of_harmonic": 15, "four_phonon_percent_of_heat_carrying_phonons_scattering": 6, "tunnelling_percent_of_conductivity": 7}, "structure": {"origin_choice": 2, "cell": {"a": 6.404, "b": 10.188, "c": 12.957}, "sites": [["Sr", "16f", 0.125, 0.4396, 0.125], ["Si", "8a", 0.125, 0.125, 0.125], ["O", "32h", 0.026, 0.2762, 0.4422]], "relaxed_in": "r²SCAN", "starting_structure": "a calculated one from the Open Quantum Materials Database"}, "ground_state": {"method": "r²SCAN", "program": "dft", "energy_above_hull_meV_per_atom": 53, "magnetic_order": "none"}, "notes_on_the_results": {"notes": ["The conductivity would be 6% higher without four-phonon scattering, and 2% higher in the relaxation-time approximation.", "Our own correction for the longest sound waves, which phono3py's mesh samples poorly, gives 12% of the conductivity.", "The grains' walls are taken to scatter every phonon. The conductivity in grains includes 0.31 W/(m K) of tunnelling, which was calculated again with the walls' scattering added to the modes' widths. The values by axis within one grain include tunnelling.", "Tunnelling isn't calculated again for the mean values without four-phonon scattering and with one isotope of each element, but is held at 0.31 W/(m K).", "By the fitted force constants, the lowest optical mode at Γ is 67 cm⁻¹, with 81% of its kinetic energy on Sr and 16% on O; and the lowest mode of the waves that double the cell, at the zone-boundary point q = (0, 0, 1), is 34 cm⁻¹, with 69% of its kinetic energy on Sr and 22% on O. Under 40 cm⁻¹ the fit can be off by tens of cm⁻¹, and can hide a weak instability. A mode can be low because its atoms are heavy, so these shares needn't show which atom is held most loosely.", "A separate calculation of its harmonic spectrum, by frozen waves, found no imaginary mode at its own wavevectors.", "The remaining notes are on the crystal's structure and ground state.", "The crystal lies 53 meV per atom above another structure of this formula, one from the Materials Project in space group P2_1/c."]}, "run_times": {"this_property": ["Drawing of randomly displaced supercells: 1 s on 4 vCPUs (AMD EPYC).", "r²SCAN single point, 72 runs: from 6 s (70 atoms, 4 k-points) to 15 s (70 atoms, 2×2×2 k-mesh) on 16 vCPUs, summing to 11 min.", "r²SCAN single point, 32 runs: from 11 s (42 atoms, 4 k-points) to 24 s (42 atoms, 2×2×2 k-mesh) on 4 vCPUs (AMD EPYC), summing to 9.2 min.", "r²SCAN DFPT permittivity and Born charges with their ground state (14 atoms, 45 k-points, further k-points of its own for the field's response): 9 s on 16 vCPUs (AMD EPYC).", "phono3py and FourPhonon, phonon Boltzmann transport with three-phonon scattering and randomly sampled four-phonon processes, after a fit of force constants to given forces (14 atoms, 420 three-phonon q-points): 4.4 min on 16 vCPUs (AMD EPYC).", "Together these used 4.8 vCPU-hours."]}}